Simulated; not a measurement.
{"formula": "La6IrPt3", "space_group": "P2_1/c", "property": "plasma frequency and Fermi velocity", "method": {"name": "r²SCAN", "program": "The DFT code and BoltzTraP2 26.3.1", "known_error": "In our tests on 28 metals, its plasma frequencies missed the measured ones by 13% in the median and were mostly too high, most of all in the magnets Fe and FeSn, at 1.7 and 2.6 times the measured."}, "notes": ["BoltzTraP2 interpolated the bands from 1962 irreducible k-points. The sums over the Fermi surface are at 300 K, without spin–orbit coupling. The plasma frequency is Drude's, unscreened. All electrons are taken to have one mean free path λ, which isn't calculated. Correlations that make electrons heavier are left out."], "structure": {"cell": {"a": 7.162, "b": 7.742, "c": 12.848, "beta": 122.31}, "sites": [["La", "4e", 0.0828, 0.066, 0.2448], ["La", "4e", 0.2632, 0.6843, 0.0872], ["La", "4e", 0.3887, 0.1773, 0.0725], ["Ir", "2a", 0, 0, 0], ["Pt", "2d", 0.5, 0, 0.5], ["Pt", "4e", 0.3074, 0.1032, 0.7633]], "relaxed_in": "r²SCAN", "starting_structure": "a calculated one from the Alexandria database"}, "values": {"plasma_frequency_eV": 1.68, "rms_fermi_velocity_1e5_m_per_s": 1.97, "resistivity_times_mean_free_path_1e-16_ohm_m2": 38.1, "lowest_plasma_frequency_eV": 1.62, "highest_plasma_frequency_eV": 1.73, "resistivity_times_mean_free_path_along_best_axis_1e-16_ohm_m2": 37.1, "resistivity_times_mean_free_path_along_worst_axis_1e-16_ohm_m2": 39.2}, "ground_state": {"method": "r²SCAN", "program": "dft", "energy_above_hull_meV_per_atom": 31, "magnetic_order": "none"}, "notes_on_the_results": {"notes": ["The plasma frequency is 1.73 eV at 9° from the normal to the bc plane, 1.69 along b and 1.62 at 9° from c, with a root mean square of 1.68. On their own k-mesh, these sums have 0.84 states per eV and atom at the Fermi level.", "The resistivity times λ is 37.1 × 10⁻¹⁶ Ω m² along b, 38.1 at 7° from the normal to the bc plane and 39.2 at 7° from c, with a harmonic mean of 38.1."]}, "run_times": {"this_property": ["r²SCAN single point with band energies, 12 runs (20 atoms, 72 k-points): from 54 s (bands at 44 k-points) to 5.2 min (bands at 654 k-points) on 16 vCPUs (Intel Xeon), summing to 35 min.", "BoltzTraP2, band interpolation and Boltzmann transport, 5 runs (20 atoms): from 3 s (13 bands, 44 irreducible k-points) to 18 s (13 bands, 1,962 irreducible k-points) on 4 vCPUs (AMD EPYC), summing to 35 s.", "Together these used 9.4 vCPU-hours."]}}